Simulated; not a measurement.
{"formula": "SrGa2S4", "space_group": "Fddd", "property": "the gap and the moments in a hybrid functional", "method": {"name": "a hybrid functional, starting from the crystal as relaxed in r²SCAN", "program": "dft", "settings": {"hybrid": "r2SCAN0"}, "run_in": "r²SCAN0", "as_run": ["The DFT code calculated the crystal as relaxed in r²SCAN, with no atom moved, in r²SCAN0, which has 25% exact exchange at every range, with the rest of exchange and correlation from r²SCAN."], "in_general": "Bands and any moments are made self-consistent in the hybrid from the ground state's magnetic order, with atoms held and without spin–orbit coupling. The less a crystal screens, the more exact exchange it needs. In our tests against 125 nonmagnetic solids' measured gaps, HSE06 was mostly nearer where PBE0 gave under 5 eV, which averaged 0.5 too wide. PBE0 was nearer above. Beyond 6.5 eV both fell short. The DFT code gives the levels and the moments, and our own scripts find the band edges among them."}, "notes": ["The DFT code calculated the crystal as relaxed in r²SCAN, with no atom moved, in r²SCAN0, which has 25% exact exchange at every range, with the rest of exchange and correlation from r²SCAN."], "values": {"band_gap_by_r²SCAN0_in_eV": 4.9}, "structure": {"origin_choice": 2, "cell": {"a": 12.257, "b": 20.592, "c": 21.041}, "sites": [["Sr", "8a", 0.125, 0.125, 0.125], ["Sr", "8b", 0.125, 0.125, 0.625], ["Sr", "16g", 0.125, 0.125, 0.3733], ["Ga", "32h", 0.0858, 0.3037, 0.2498], ["Ga", "32h", 0.1235, 0.2627, 0.7505], ["S", "32h", 0.0011, 0, 0.9182], ["S", "32h", 0.0012, 0.2503, 0.6685], ["S", "32h", 0.0062, 0.3451, 0.499], ["S", "32h", 0.0149, 0.0773, 0.751]], "relaxed_in": "r²SCAN", "starting_structure": "a calculated one from the Materials Project"}, "notes_on_the_results": {"notes": ["Band gap (r²SCAN0): 4.90 eV, indirect, from a point near k = (0, 0.78, 0) to a point near k = (0, 0.33, 0). At their nearest, the two edges' k-points lie 0.13 Å⁻¹ apart. The least direct gap is 4.92 eV, at a point near k = (0, 0.33, 0). r²SCAN's own gap is 3.27 eV, from a point near k = (0, 0.78, 0) to Γ, and its least direct gap is 3.29 eV. Here k is in the reciprocal axes of the conventional cell."]}, "run_times": {"this_calculation": ["r²SCAN0 single point with band energies (56 atoms, 4 k-points, bands at 5 k-points): 85 s on 32 vCPUs (AMD EPYC)."]}}